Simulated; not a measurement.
{"step": "CH3C(CH)OH* → CH3C(CH)O* + H*", "face": "Ir(100)", "about": "Part of a network of reactions for the thermal atomic layer deposition of Ir on itself. The slab was cut from the crystal at rev-vdW-DF2's lattice (a = 3.859 Å), and is 7.7 Å thick, with its lowest 60% of atoms held. In rev-vdW-DF2 its surface energy is 22% above that of the lowest face that was tried, (111). In rev-vdW-DF2's tests of this slab with Cl, CO and an adatom, a finer k-mesh than the energies' moved an energy of adsorption by up to 0.009 eV (0.5%), a wider cell (where the site was the same) by 0.02 eV (0.9%), and more held layers by 0.06 eV (3.3%), where the percentages are of those energies' mean size. This face is as it was cut. A real clean Ir(100) takes on a denser, nearly hexagonal top layer, which many adsorbates undo, and which wasn't calculated.", "method": "Plane-wave PAW DFT in our DFT code. rev-vdW-DF2 made the structures and vibrations, from starts that learned potentials proposed, and r²SCAN+rVV10, optB88-vdW and RPBE are single points on those structures. optB88-vdW is close kin to rev-vdW-DF2, so their agreement shows little, and RPBE has no dispersion, so it binds large fragments too weakly. A star marks what is adsorbed. Each fragment is alone in its cell on a clean face, where a film that grows is crowded and rough. Energies are electronic, with no zero-point energy unless they say so. The slab is Ir80, with its lowest 48 atoms held, in a cell of 1.19 nm² by 25 Å, with a dipole correction. Its k-mesh is 2×2 shifted for structures and 3×3 shifted for energies, which are extrapolated from a Gaussian smearing of 0.2 eV. Each energy had a search for lower electronic states. rev-vdW-DF2's also tested for a magnet, and the other methods have spin only where it found one. Wavenumbers are with the slab held still, so by the reduced mass the stretch of a bond to one of its atoms is too low, by up to about half where that atom is much the lighter. Reactants and products are each at their lowest found, and apart, from runs that aren't among those timed here. Atoms count as bonded within 1.22 times the sum of their covalent radii plus 0.1 Å, and hollows of different stacking aren't told apart.", "search": "The learned potential PET-MAD began 18 scans and 40 guesses with the bonds half made, and refined the lowest, which it also tried at 24 other places. Another learned potential climbed from 32 copies of the lowest tops. DFT tried 3 of the lowest paths, and a lower one may exist. Moves between sites and conformers are taken to be faster than the step. One calculator jumped between all these structures, which is the likely cause of any warning on its trajectory's energy.", "known_errors": ["Against 15 barriers of small molecules on Ru, Rh, Ir and NiAl, derived from measurements (three are those of functionals that match molecular beams, one of them RPBE), the mean absolute error was 0.41 eV (46% of the mean size) in rev-vdW-DF2, 0.50 (55%) in r²SCAN+rVV10, 0.35 (39%) in optB88-vdW and 0.16 (18%) in RPBE. On average rev-vdW-DF2 put the 7 from the gas 0.56 eV (77%) too low, the 5 splittings on the surface 0.29 eV (31%) too low and the 3 recombinations 0.28 eV (22%) too high. In rev-vdW-DF2, 29 differences between them of over 0.2 eV (0.87 on average) were 58% off, and 86% had the right sign. So rev-vdW-DF2 missed our pass mark (0.2 eV and 25%, with differences under 50% off and 85% right in sign). RPBE met it. Trends between faces are barely tested. No measured case had a halogen, a precursor or a large ligand, or was on Mo or a silicide.", "A random 162 steps were searched again on PET-MAD alone, about three times as hard and from another seed. In rev-vdW-DF2 its top was over 0.1 eV lower (about 14% of a typical barrier) in 24, and that much higher in 11. Only 10 of the lower ones were converged saddles that lead to the products, and those were at most 0.5 eV lower.", "As a test of the program alone, VASP made r²SCAN+rVV10 single points on the same structures for 1099 steps of smaller fragments without spin. Its barriers differed from our DFT code's by a mean 0.004 eV (0.6% of their mean size), and by at most 0.03."], "outcome": "The top is a saddle that was converged on DFT's forces, with a negative curvature along its mode. DFT relaxations from its two sides gave the structures before and after it. Those could stop at 0.05 eV/Å, so either may be a shelf and no true minimum.", "top_above_the_reactants_eV": {"rev-vdW-DF2": 0.44, "r²SCAN+rVV10": 0.47, "optB88-vdW": 0.45, "RPBE": 0.43, "range": "0.04 eV, 9% of their mean size (0.03 eV without RPBE)"}, "reaction_energy_eV": {"rev-vdW-DF2": -0.66, "r²SCAN+rVV10": -0.83, "optB88-vdW": -0.67, "RPBE": -0.62, "range": "0.21 eV, 30% of their mean size (0.17 eV without RPBE)", "signs": "agree"}, "rates": {"about": "By transition-state theory, at kT/h over the highest in free energy of the top and the two sides, with no tunnelling, diffusion or count of equivalent paths. Where two fragments meet, a constant is per site, and is to be multiplied by both coverages. The adsorbate's atoms vibrate harmonically on a rigid slab, with imaginary modes and those under 50 cm⁻¹ raised to that, which understates the entropy of what is loosely bound.", "°C": [200, 300, 400], "forward": {"rev-vdW-DF2_zero_point_change_to_the_top_eV": -0.18, "rev-vdW-DF2_prefactor_over_the_top_at_300_°C_per_s": "1.4e+13", "log10_rate_constant_per_s": {"rev-vdW-DF2": [10.3, 10.8, 11.2], "r²SCAN+rVV10": [10.0, 10.6, 11.0], "optB88-vdW": [10.2, 10.8, 11.2], "RPBE": [10.4, 10.9, 11.3], "range": [0.4, 0.3, 0.3], "range_without_RPBE": [0.3, 0.2, 0.2]}}, "backward": {"rev-vdW-DF2_zero_point_change_to_the_top_eV": -0.05, "rev-vdW-DF2_prefactor_over_the_top_at_300_°C_per_s": "5.8e+12", "log10_rate_constant_per_s": {"rev-vdW-DF2": [1.5, 3.5, 4.9], "r²SCAN+rVV10": [-0.6, 1.7, 3.4], "optB88-vdW": [1.3, 3.3, 4.8], "RPBE": [2.0, 3.9, 5.3], "range": [2.6, 2.2, 1.9], "range_without_RPBE": [2.1, 1.8, 1.5]}}}, "in_rev-vdW-DF2": {"apart": {"CH3C(CH)OH*": "C to 2 Ir; C to 1 Ir; O to 1 Ir", "CH3C(CH)O*": "C to 2 Ir; O to 2 Ir", "H*": "H to 2 Ir"}, "along_the_path": {"before": {"eV_against_the_top_on_the_structures_mesh": -0.32, "parting_O8–H9_Å": 1.0, "bonded": "C to 2 Ir; C to 1 Ir; O to 1 Ir"}, "top": {"eV_against_the_top_on_the_structures_mesh": 0.0, "parting_O8–H9_Å": 1.35, "bonded": "C to 2 Ir; C to 1 Ir; O to 1 Ir; H to 1 Ir"}, "after": {"eV_against_the_top_on_the_structures_mesh": -1.01, "parting_O8–H9_Å": 2.93, "bonded": "C to 2 Ir; O to 2 Ir; H to 2 Ir"}}, "at_the_top": {"bonds_to_the_slab_Å": {"C1–Ir(s)": [2.03, 2.16], "C3–Ir(s)": [2.27], "O8–Ir(s)": [2.15], "H9–Ir(s)": [1.77]}, "own_bonds_Å": {"C1–H2": 1.1, "C1–C3": 1.44, "C3–C4": 1.51, "C4–H5": 1.1, "C4–H6": 1.1, "C4–H7": 1.1, "C3–O8": 1.38}, "bader_charge_e": -0.28, "bader_charges_e": {"C1": -0.25, "H2": 0.06, "C3": 0.46, "C4": 0.04, "H5": 0.03, "H6": 0.03, "H7": 0.04, "O8": -0.95, "H9": 0.26}, "work_function_eV": {"clean": 5.81, "with_it": 5.27}, "d_band_centre_of_the_bonded_atoms_when_clean_eV": -2.02, "largest_move_of_a_slab_atom_Å": 0.15, "wavenumbers_cm-1": "1120i 118 129 204 226 261 273 387 503 536 623 780 806 870 974 998 1046 1110 1221 1280 1349 1415 1426 2935 2996 3003 3044", "structure_Å": "C1 0.00 0.00 1.65; H2 -0.93 -0.03 2.23; C3 0.96 0.96 2.14; C4 0.62 1.89 3.27; H5 -0.45 2.09 3.32; H6 0.95 1.43 4.22; H7 1.16 2.84 3.15; O8 2.32 0.78 2.02; H9 2.56 -0.45 1.52; Ir(s) 0.13 -1.30 0.09; Ir(s) 0.09 1.52 0.12; Ir(s) 2.88 1.47 0.06; Ir(s) 2.87 -1.30 -0.01"}}, "run_times": ["a search for a fragment's poses with the learned potential PET-MAD (89 atoms): 776 s on 16 vCPUs (Intel Xeon).", "a search for a step's saddles with the learned potential PET-MAD (89 atoms): 1,225 s on 16 vCPUs (AMD EPYC).", "rev-vdW-DF2 search for a saddle and its ends in our DFT code, with the learned potential PET-MAD choosing the steps, 2 runs (89 atoms): 686 to 2,641 s each on 16 vCPUs (AMD EPYC, Intel Xeon).", "rev-vdW-DF2 relaxation of a slab in our DFT code (80 atoms): 58 s on 16 vCPUs (Intel Xeon).", "rev-vdW-DF2 single point on a slab in our DFT code, with a search for lower electronic states, 3 runs (80 to 89 atoms): 29 to 641 s each on 16 vCPUs (AMD EPYC).", "r²SCAN+rVV10 single point on a slab in our DFT code, with a search for lower electronic states, 2 runs (80 to 89 atoms): 193 to 911 s each on 16 vCPUs (AMD EPYC, Intel Xeon).", "optB88-vdW single point on a slab in our DFT code, with a search for lower electronic states, 2 runs (80 to 89 atoms): 49 to 102 s each on 16 vCPUs (AMD EPYC, Intel Xeon).", "RPBE single point on a slab in our DFT code, with a search for lower electronic states, 2 runs (80 to 89 atoms): 56 to 84 s each on 16 vCPUs (AMD EPYC, Intel Xeon).", "searches for saddles and their ends with a learned potential, and not DFT (89 atoms): 26 s on one shared H100.", "rev-vdW-DF2 force constants of an adsorbate by finite differences in our DFT code, 2 runs (89 atoms): 459 to 1,033 s each on 16 vCPUs (AMD EPYC, Intel Xeon)."]}